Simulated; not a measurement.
{"formula": "Rb3Ca2Cl7", "space_group": "I4/mmm", "property": "effective masses", "method": {"name": "r²SCAN+rVV10 without spin–orbit coupling or phonons, as the bare bands' conductivity masses, averaged over each edge's carriers at 300 K", "program": "The DFT code and BoltzTraP2 26.3.1", "known_error": "We have no test on bands as narrow as its holes', whose masses depend strongly on the functional, and whose real carriers often hop as small polarons, while in our tests the electrons' masses of 12 semiconductors were 8% off HSE06's."}, "notes": ["A carrier's mass is the harmonic mean over directions.", "The distance to the next band is the least at one k-point, among the states within 0.1 eV of the edge.", "Coordinates of k are in the reciprocal axes of the conventional cell.", "The remaining notes are on the crystal's structure and ground state.", "The gap of a halide in r²SCAN+rVV10 is typically 25 to 35% too narrow, by our tests."], "structure": {"cell": {"a": 5.309, "c": 26.852}, "sites": [["Rb", "2a", 0, 0, 0], ["Rb", "4e", 0, 0, 0.1816], ["Ca", "4e", 0, 0, 0.3995], ["Cl", "2b", 0, 0, 0.5], ["Cl", "4e", 0, 0, 0.3003], ["Cl", "8g", 0, 0.5, 0.0963]], "relaxed_in": "r²SCAN+rVV10", "starting_structure": "a calculated one from the Materials Project"}, "values": {"electron_mass_mₑ": 0.46, "electron_masses_by_direction_mₑ": {"in the ab plane": 0.45, "along c": 0.5}, "electron_density_of_states_mass_mₑ": 0.46, "effective_density_of_conduction_states_at_300_K_per_cm3": 7.7e+18, "conduction_bottom_at": "Γ", "distance_to_the_next_conduction_band_eV": 0.35, "hole_mass_mₑ": 4.6, "hole_masses_by_direction_mₑ": {"in the ab plane": 5.0, "along c": 3.9}, "hole_density_of_states_mass_mₑ": 5.9, "effective_density_of_valence_states_at_300_K_per_cm3": 3.6e+20, "valence_top_at": "zone-boundary point k = (0.5, 0.5, 0)", "distance_to_the_next_valence_band_eV": 0.0}, "ground_state": {"method": "r²SCAN+rVV10", "program": "dft", "energy_above_hull_meV_per_atom": 21, "magnetic_order": "none"}, "run_times": {"this_property": ["r²SCAN+rVV10 single point with band energies (12 atoms, 25 k-points, bands at 21 k-points): 15 s on 4 vCPUs (Intel Xeon).", "r²SCAN+rVV10 single point with band energies, 5 runs (12 atoms, 25 k-points): from 8 s (bands at 145 k-points) to 26 s (bands at 320 k-points) on 16 vCPUs, summing to 75 s.", "BoltzTraP2, band interpolation and Boltzmann transport (12 atoms, 9 bands, 322 irreducible k-points): 6 s on 4 vCPUs (AMD EPYC).", "Together these used 21 vCPU-minutes."]}}